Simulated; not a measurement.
{"formula": "V6O7F5", "space_group": "C2", "property": "band gap", "method": {"name": "HSE06, without phonons or spin–orbit coupling", "program": "dft", "known_error": "In our tests on seven magnetic oxides of Ti or V, HSE06's gap was 0.9 to 2.2 eV wider than the measured one."}, "notes": ["The least direct gap is taken within one spin.", "HSE06's band edges were sought on its k-mesh, at points where the ground state's bands lie at or near their edges, and where its own levels pointed to a narrower gap. So a place that symmetry doesn't fix is usually taken from those bands, and is only rough.", "HSE06 can hold up moments and open a false gap in a compound that is really a metal, as many with one d electron or a mixed valence are.", "Coordinates of k are in the reciprocal axes of the conventional cell.", "The remaining notes are on the crystal's structure and ground state.", "r²SCAN+U can choose the wrong magnetic order, or give one to a crystal that really has none."], "caution": "The crystal's structure or ground state is in some doubt; see the notes after the results.", "structure": {"cell": {"a": 6.65, "b": 6.371, "c": 9.13, "beta": 90.22}, "sites": [["V", "2a", 0, 0, 0], ["V", "2b", 0, 0.5324, 0.5], ["V", "4c", 0.0079, 0.0305, 0.3256], ["V", "4c", 0.0283, 0.5322, 0.8244], ["O", "2a", 0, 0.7095, 0], ["O", "4c", 0.0067, 0.3341, 0.6608], ["O", "4c", 0.007, 0.7306, 0.6595], ["O", "4c", 0.1874, 0.029, 0.166], ["F", "2a", 0, 0.3206, 0], ["F", "4c", 0.1956, 0.0329, 0.5022], ["F", "4c", 0.2083, 0.0219, 0.8344]], "relaxed_in": "r²SCAN+U (U = 1 eV on V)", "starting_structure": "a calculated one from the Materials Project"}, "values": {"band_gap_eV": 0.79, "gap_type": "indirect", "valence_top_at": "Γ", "conduction_bottom_at": "zone-boundary point k = (1, 0, 0)", "least_direct_gap_eV": 0.94, "least_direct_gap_at": "near k = (0, 0.52, 0)", "sizes_of_the_largest_moments_within_atomic_spheres_μB": {"V": 1.5}}, "ground_state": {"method": "r²SCAN+U", "program": "dft", "energy_above_hull_meV_per_atom": 29, "band_gap_eV": 0.0, "magnetic_order": "ferromagnetic"}, "notes_on_the_results": {"notes": ["Both edges belong to the majority spin.", "The structure was relaxed as a metal's, since r²SCAN+U leaves it no gap.", "The remaining notes are on the crystal's structure and ground state.", "The crystal comes out as a metal with its U, which suits insulators: a U favours moments, and an order of charges or orbitals that would open a gap can be missed."]}, "run_times": {"this_property": ["HSE06 single point with band energies, 3 runs (18 atoms, 72 k-points, spin-polarised): from 1.8 min (bands at 6 k-points) to 2.3 min (bands at 14 k-points) on 16 vCPUs (AMD EPYC), summing to 6.1 min.", "PBEsol+U single point, 2 runs (18 atoms, 16 k-points, spin-polarised): 9 to 13 s each on 4 vCPUs (AMD EPYC).", "PBEsol+U search for the lowest filling of the orbitals (18 atoms, 16 k-points, spin-polarised, light settings): 3.8 min on 4 vCPUs (AMD EPYC).", "Together these used 1.9 vCPU-hours."]}}